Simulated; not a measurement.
{"formula": "Sc2HfRh3Si3", "space_group": "Amm2", "property": "relaxed structure and formation energy", "method": {"name": "r²SCAN", "program": "dft", "known_error": "On alloys and other crystals with few anions or none in our tests, it missed measured formation enthalpies by 0.05 eV per atom and volumes by 1.5% on average. Its competing phases and elements may have used any of our builds. Put on one zero, their energies agreed within 0.13 meV per atom in nine of ten, but about one magnetic run in fifty ended in another state."}, "notes": ["A learned potential took the relaxation's first steps, and DFT finished it. No distortion of lower symmetry was looked for, except any that an order of spins or orbitals brings, so the crystal may be unstable against one.", "The values with spin–orbit coupling rest on a further run, with no atom moved. All the others leave it out.", "The hull is built from a list of measured and predicted phases of these elements, in the same method. Most of those were relaxed by a learned potential and then loosely by DFT, which in a few left the potential's cell as it was.", "In our tests the cohesive energies of 22 transition metals missed by 0.4 eV per atom on average, and a compound carries its elements' errors in proportion.", "The states at the Fermi level are averaged over about 0.1 eV.", "A label such as Rh1 counts that element's sites, in the structure's order.", "The formation energy is relative to hcp Sc (ferromagnetic in r²SCAN, unlike the real metal; the moments lower that metal by about 40 meV per Sc atom), hcp Hf, fcc Rh and diamond Si.", "Our list of phases has no other structure of this formula, so none was compared."], "structure": {"cell": {"a": 3.823, "b": 11.282, "c": 6.534}, "sites": [["Sc", "4d", 0, 0.2113, 0], ["Hf", "2a", 0, 0, 0.364], ["Rh", "2b", 0.5, 0, 0.0345], ["Rh", "4e", 0.5, 0.1218, 0.6641], ["Si", "2a", 0, 0, 0.7881], ["Si", "4e", 0.5, 0.1674, 0.2885]], "relaxed_in": "r²SCAN", "before_relaxation": {"source": "a calculated one from the Open Quantum Materials Database", "space_group": "Amm2", "cell": {"a": 3.825, "b": 11.383, "c": 6.579}, "sites": [["Sc", "4d", 0, 0.2114, 0], ["Hf", "2a", 0, 0, 0.3649], ["Rh", "2b", 0.5, 0, 0.0362], ["Rh", "4e", 0.5, 0.1215, 0.6638], ["Si", "2a", 0, 0, 0.7894], ["Si", "4e", 0.5, 0.1676, 0.2885]]}}, "values": {"formation_energy_eV_per_atom": -1.127, "energy_above_hull_meV_per_atom": 29, "cohesive_energy_eV_per_atom": 6.1, "band_gap_eV": 0.0, "states_at_fermi_level_per_eV_per_atom": 0.47, "unenhanced_sommerfeld_coefficient_mJ_per_K2_per_mol_of_atoms": 1.11, "density_g_per_cm3": 7.79, "volume_Å3_per_atom": 15.65, "magnetic_order": "none", "formation_energy_with_spin_orbit_eV_per_atom": -1.126, "band_gap_with_spin_orbit_eV": 0.0, "states_at_fermi_level_with_spin_orbit_per_eV_per_atom": 0.48, "dimensions_of_bonding": 3, "is_polar": true, "nearest_neighbours_Å": {"Rh–Si": 2.49, "Hf–Si": 2.73, "Sc–Si": 2.73}, "neighbours": {"Sc": "5 Si (4 at 2.73 and 1 at 2.76 Å), 6 Rh (2 at 2.89, 2 at 3.06 and 2 at 3.08 Å), 2 Hf at 3.37 and 3.38 Å and 2 Sc at 3.38 Å", "Hf": "5 Si (4 at 2.73 and 1 at 2.77 Å), 6 Rh (2 at 2.88 and 4 at 3.06 Å) and 4 Sc (2 at 3.37 and 2 at 3.38 Å)", "Rh1": "4 Si (2 at 2.50 and 2 at 2.51 Å), 2 Rh at 2.78 Å, 2 Hf at 2.88 Å and 4 Sc at 3.06 Å", "Rh2": "4 Si (2 at 2.49 and 2 at 2.51 Å), 2 Rh at 2.75 and 2.78 Å, 4 Sc (2 at 2.89 and 2 at 3.08 Å) and 2 Hf at 3.06 Å", "Si1": "6 Rh (4 at 2.49 and 2 at 2.50 Å), 2 Sc at 2.76 Å and 1 Hf at 2.77 Å", "Si2": "3 Rh at 2.51 Å, 4 Sc at 2.73 Å and 2 Hf at 2.73 Å"}, "shortest_distances_of_other_pairs_Å": {"Si–Si": 3.76, "Hf–Hf": 3.82}, "lowest_mixture_of_other_formulas": [{"formula": "ScRhSi", "space_group": "Pnma", "share_of_atoms": 0.667, "formation_energy_eV_per_atom": -1.174, "structure_is_from": "the Materials Project"}, {"formula": "HfRhSi", "space_group": "Pnma", "share_of_atoms": 0.333, "formation_energy_eV_per_atom": -1.12, "structure_is_from": "the Materials Project"}], "energy_above_that_mixture_meV_per_atom": 29}, "notes_on_the_results": {"notes": ["No lower state came from starting with parallel or opposed spins."]}, "run_times": {"relaxation_and_ground_state": ["The learned potential PET-MAD, first guess at the structure, which DFT may not use (9 atoms): 11 s on 4 vCPUs (AMD EPYC).", "r²SCAN single point, 9 runs (9 atoms): from 10 s (224 k-points, light settings) to 30 s (224 k-points, spin-polarised, light settings) on 4 vCPUs (AMD EPYC), summing to 2.8 min.", "r²SCAN single point, 3 runs (18 atoms, spin-polarised, light settings): from 17 s to 21 s (both of those: 128 k-points) on 16 vCPUs (AMD EPYC), summing to 55 s.", "r²SCAN relaxation, 2 runs (9 atoms): 10 s (288 k-points, 5 steps) and 15 s (648 k-points, 4 steps) on 16 vCPUs (AMD EPYC).", "r²SCAN single point with band energies (9 atoms, 324 k-points, bands at 265 k-points): 13 s on 16 vCPUs (AMD EPYC).", "r²SCAN single point with density of states (9 atoms, 150 k-points, 1,200-point k-mesh for the density of states): 10 s on 16 vCPUs (Intel Xeon).", "r²SCAN+SOC single point with density of states (9 atoms, 150 k-points, 1,200-point k-mesh for the density of states): 37 s on 16 vCPUs (AMD EPYC).", "Together these used 49 vCPU-minutes."]}}